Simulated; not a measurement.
{"material": "Al(001) on MoSi₂(101) (molybdenum disilicide structure)", "family": "metal films on silicides and a germanide", "design": {"metal": "Al(001)", "substrate": "MoSi2(101)"}, "interface": "Al(001) on MoSi₂(101) (molybdenum disilicide structure)", "metal_structure": "fcc", "model": "A clean film on a clean face, at 0 K. It is strained to a common cell with at least six of its atoms to a layer, and never to a smaller one or a multiple of that, even where the two lattices match, so it usually meets the face at many different sites. The work of adhesion is the work to part them, or twice the metal's surface energy if that is less. The contact angle follows from it by the Young–Dupré equation.", "method": "r²SCAN+rVV10 with PAW at 450 eV, in the DFT code. The learned potential PET-MAD searched for the face's reconstruction and the film's placing, and DFT relaxed the lowest that it found, with the ceramic's lower half held and the film's outer layers rigid. There is no dipole correction. Each material's crystal and surface energy, and an insulator's band edges, were calculated once beforehand, and aren't among this design's timed runs.", "check_against_measurements": {"summary": "No measurement of wetting was found for these crystals, so the values are unchecked. On insulating oxides and halides, the same method's changes were 0.73 J/m² off, against 0.84 for predicting none.", "properties": {}}, "caution": "Some of these results are doubtful; see the notes after them.", "work_of_adhesion_J_per_m2": 2.39, "work_to_part_J_per_m2": 2.53, "work_to_part_before_sides_relax_J_per_m2": 2.89, "work_to_part_by_PET_MAD_J_per_m2": 2.22, "given_back_as_sides_relax_J_per_m2": {"film": 0.28, "ceramic": 0.08}, "contact_angle_degrees": 0, "metal_surface_energy_J_per_m2": 1.2, "ceramic_surface_energy_mean_of_both_faces_J_per_m2": 2.61, "first_layer_above_highest_ceramic_atom_angstrom": 1.67, "first_layer_to_nearest_ceramic_atom": {"Al–Si": {"least_angstrom": 2.37, "mean_angstrom": 2.52, "film_atoms": 12, "film_atoms_near_the_least": 12, "near_means_within_angstrom": 0.35}, "Al–Mo": {"least_angstrom": 2.68, "mean_angstrom": 2.93, "film_atoms": 12, "film_atoms_near_the_least": 9, "near_means_within_angstrom": 0.35}}, "in_the_top_angstrom_of_a_cell_of_the_bare_face": "1 Si and 1 Mo", "area_angstrom2": 94.4, "film_principal_strains": [0.0354, -0.0449], "angle_as_laid_between_film_shortest_in_plane_bond_and_face_shortest_repeat_degrees": 14.8, "k_mesh": [4, 2, 1], "crystals": ["MoSi₂ is indexed in I4/mmm, with a = 3.197 Å, c = 7.811 Å, as DFT relaxed it. It started from the Crystallography Open Database's entry 1010282, which PET-MAD relaxed first."], "structure_relaxed_by_PET_MAD": {"cell_angstrom": [[2.248, -5.979, 0.0], [14.67, 2.989, 0.0], [0.0, 0.0, 26.533]], "elements": ["Si", "Si", "Si", "Si", "Si", "Si", "Si", "Mo", "Mo", "Mo", "Mo", "Mo", "Mo", "Mo", "Si", "Si", "Si", "Si", "Si", "Si", "Si", "Si", "Si", "Si", "Si", "Si", "Si", "Si", "Mo", "Mo", "Mo", "Mo", "Mo", "Mo", "Mo", "Si", "Si", "Si", "Si", "Si", "Si", "Si", "Si", "Si", "Si", "Si", "Si", "Si", "Si", "Mo", "Mo", "Mo", "Mo", "Mo", "Mo", "Mo", "Si", "Si", "Si", "Si", "Si", "Si", "Si", "Al", "Al", "Al", "Al", "Al", "Al", "Al", "Al", "Al", "Al", "Al", "Al", "Al", "Al", "Al", "Al", "Al", "Al", "Al", "Al", "Al", "Al", "Al", "Al", "Al", "Al", "Al", "Al", "Al", "Al", "Al", "Al", "Al", "Al", "Al", "Al", "Al", "Al", "Al", "Al", "Al", "Al", "Al", "Al", "Al", "Al", "Al", "Al"], "positions_angstrom": [[9.114, -1.742, 5.5], [4.601, -1.742, 5.5], [14.759, 1.248, 5.5], [10.246, 1.248, 5.5], [7.982, -4.731, 5.5], [3.469, -4.731, 5.5], [13.626, -1.742, 5.5], [11.332, -0.874, 6.389], [6.819, -0.874, 6.389], [2.307, -0.874, 6.389], [12.464, 2.116, 6.389], [10.2, -3.863, 6.389], [5.687, -3.863, 6.389], [15.844, -0.874, 6.389], [12.411, -2.992, 7.295], [7.899, -2.992, 7.295], [3.386, -2.992, 7.295], [13.544, -0.002, 7.295], [9.031, -0.002, 7.295], [4.518, -0.002, 7.295], [0.006, -0.002, 7.295], [10.163, -2.14, 8.276], [5.65, -2.14, 8.276], [1.138, -2.14, 8.276], [11.295, 0.85, 8.276], [6.782, 0.85, 8.276], [4.518, -5.129, 8.276], [14.676, -2.14, 8.276], [12.422, -1.287, 9.281], [7.909, -1.287, 9.281], [3.397, -1.287, 9.281], [13.554, 1.703, 9.281], [9.042, 1.703, 9.281], [6.777, -4.276, 9.281], [2.265, -4.276, 9.281], [10.158, -0.441, 10.271], [5.639, -0.419, 10.277], [1.129, -0.428, 10.292], [13.541, -3.416, 10.256], [9.023, -3.427, 10.276], [4.502, -3.42, 10.275], [14.669, -0.417, 10.285], [11.323, -2.567, 11.223], [6.796, -2.572, 11.221], [2.284, -2.582, 11.236], [12.445, 0.422, 11.222], [7.927, 0.38, 11.219], [3.406, 0.434, 11.212], [15.84, -2.556, 11.227], [9.045, -1.746, 12.247], [4.521, -1.68, 12.23], [14.682, 1.275, 12.24], [10.171, 1.245, 12.204], [7.904, -4.696, 12.282], [3.402, -4.696, 12.216], [13.541, -1.712, 12.179], [11.309, -0.821, 13.1], [6.746, -0.882, 13.134], [2.246, -0.844, 13.053], [12.382, 2.192, 13.004], [10.183, -3.872, 13.027], [5.586, -3.821, 13.105], [15.728, -0.84, 13.066], [4.08, -5.166, 14.958], [4.206, -2.489, 14.831], [4.429, 0.086, 14.426], [7.566, -2.878, 14.587], [6.875, 0.9, 14.939], [10.267, -2.382, 14.963], [9.143, -0.079, 14.356], [12.851, -3.908, 14.838], [13.091, -1.243, 14.905], [13.454, 1.49, 15.084], [16.038, -1.778, 15.262], [1.375, -2.042, 15.052], [0.352, -0.325, 17.046], [2.831, -3.455, 17.046], [3.143, -0.691, 16.906], [5.609, -3.862, 16.855], [5.915, -1.134, 16.711], [8.303, -4.354, 17.172], [8.669, -1.641, 16.963], [8.934, 1.05, 16.903], [11.642, -2.259, 17.115], [11.737, 0.43, 16.913], [14.351, -2.841, 17.01], [14.599, -0.1, 17.056], [4.055, -5.094, 19.038], [4.34, -2.354, 19.038], [4.626, 0.386, 19.038], [7.16, -2.852, 19.038], [7.446, -0.112, 19.038], [9.98, -3.351, 19.038], [10.266, -0.61, 19.038], [12.8, -3.849, 19.038], [13.085, -1.108, 19.038], [13.371, 1.632, 19.038], [15.905, -1.607, 19.038], [1.521, -1.856, 19.038], [0.254, -0.237, 21.033], [2.788, -3.475, 21.033], [3.074, -0.735, 21.033], [5.607, -3.973, 21.033], [5.893, -1.233, 21.033], [8.427, -4.472, 21.033], [8.713, -1.731, 21.033], [8.999, 1.009, 21.033], [11.533, -2.23, 21.033], [11.818, 0.511, 21.033], [14.352, -2.728, 21.033], [14.638, 0.012, 21.033]]}, "structure_relaxed_by_DFT": {"cell_angstrom": [[2.248, -5.979, 0.0], [14.67, 2.989, 0.0], [0.0, 0.0, 26.533]], "elements": ["Si", "Si", "Si", "Si", "Si", "Si", "Si", "Mo", "Mo", "Mo", "Mo", "Mo", "Mo", "Mo", "Si", "Si", "Si", "Si", "Si", "Si", "Si", "Si", "Si", "Si", "Si", "Si", "Si", "Si", "Mo", "Mo", "Mo", "Mo", "Mo", "Mo", "Mo", "Si", "Si", "Si", "Si", "Si", "Si", "Si", "Si", "Si", "Si", "Si", "Si", "Si", "Si", "Mo", "Mo", "Mo", "Mo", "Mo", "Mo", "Mo", "Si", "Si", "Si", "Si", "Si", "Si", "Si", "Al", "Al", "Al", "Al", "Al", "Al", "Al", "Al", "Al", "Al", "Al", "Al", "Al", "Al", "Al", "Al", "Al", "Al", "Al", "Al", "Al", "Al", "Al", "Al", "Al", "Al", "Al", "Al", "Al", "Al", "Al", "Al", "Al", "Al", "Al", "Al", "Al", "Al", "Al", "Al", "Al", "Al", "Al", "Al", "Al", "Al", "Al", "Al"], "positions_angstrom": [[9.114, -1.742, 5.5], [4.601, -1.742, 5.5], [14.759, 1.248, 5.5], [10.246, 1.248, 5.5], [7.982, -4.731, 5.5], [3.469, -4.731, 5.5], [13.626, -1.742, 5.5], [11.332, -0.874, 6.389], [6.819, -0.874, 6.389], [2.307, -0.874, 6.389], [12.464, 2.116, 6.389], [10.2, -3.863, 6.389], [5.687, -3.863, 6.389], [15.844, -0.874, 6.389], [12.411, -2.992, 7.295], [7.899, -2.992, 7.295], [3.386, -2.992, 7.295], [13.544, -0.002, 7.295], [9.031, -0.002, 7.295], [4.518, -0.002, 7.295], [0.006, -0.002, 7.295], [10.163, -2.14, 8.276], [5.65, -2.14, 8.276], [1.138, -2.14, 8.276], [11.295, 0.85, 8.276], [6.782, 0.85, 8.276], [4.518, -5.129, 8.276], [14.676, -2.14, 8.276], [12.422, -1.287, 9.281], [7.909, -1.287, 9.281], [3.397, -1.287, 9.281], [13.554, 1.703, 9.281], [9.042, 1.703, 9.281], [6.777, -4.276, 9.281], [2.265, -4.276, 9.281], [10.155, -0.44, 10.27], [5.636, -0.425, 10.273], [1.129, -0.425, 10.281], [13.536, -3.414, 10.251], [9.019, -3.427, 10.27], [4.501, -3.417, 10.269], [14.668, -0.42, 10.273], [11.304, -2.557, 11.221], [6.782, -2.575, 11.216], [2.268, -2.571, 11.219], [12.433, 0.426, 11.209], [7.905, 0.372, 11.217], [3.392, 0.443, 11.201], [15.818, -2.554, 11.21], [9.026, -1.747, 12.256], [4.501, -1.684, 12.196], [14.66, 1.294, 12.212], [10.16, 1.259, 12.182], [7.884, -4.699, 12.279], [3.364, -4.679, 12.202], [13.513, -1.705, 12.169], [11.296, -0.797, 13.081], [6.718, -0.922, 13.127], [2.236, -0.822, 13.016], [12.368, 2.202, 12.973], [10.172, -3.89, 12.996], [5.571, -3.823, 13.077], [15.686, -0.815, 13.003], [4.082, -5.194, 14.916], [4.15, -2.513, 14.752], [4.409, 0.078, 14.403], [7.464, -2.903, 14.675], [6.85, 0.868, 14.869], [10.233, -2.374, 14.875], [9.154, -0.055, 14.329], [12.838, -3.846, 14.78], [13.083, -1.181, 14.876], [13.441, 1.514, 15.022], [16.07, -1.765, 15.14], [1.365, -2.047, 14.977], [0.327, -0.298, 16.957], [2.827, -3.466, 16.956], [3.129, -0.717, 16.848], [5.611, -3.88, 16.748], [5.917, -1.166, 16.667], [8.294, -4.365, 17.066], [8.711, -1.659, 16.908], [8.932, 1.058, 16.839], [11.626, -2.25, 16.995], [11.756, 0.457, 16.864], [14.35, -2.797, 16.912], [14.615, -0.072, 16.973], [4.051, -5.091, 18.909], [4.337, -2.35, 18.909], [4.623, 0.39, 18.909], [7.157, -2.848, 18.909], [7.443, -0.108, 18.909], [9.977, -3.347, 18.909], [10.262, -0.606, 18.909], [12.796, -3.845, 18.909], [13.082, -1.105, 18.909], [13.368, 1.636, 18.909], [15.902, -1.603, 18.909], [1.518, -1.852, 18.909], [0.25, -0.233, 20.904], [2.784, -3.471, 20.904], [3.07, -0.731, 20.904], [5.604, -3.97, 20.904], [5.89, -1.229, 20.904], [8.424, -4.468, 20.904], [8.71, -1.727, 20.904], [8.995, 1.013, 20.904], [11.529, -2.226, 20.904], [11.815, 0.515, 20.904], [14.349, -2.724, 20.904], [14.635, 0.016, 20.904]]}, "work_of_adhesion_is_capped": "The calculated work to part is larger than the metal's own work of cohesion, so the work of adhesion is the latter. The work to part is the interface's, and a margin of under about 0.1 J/m² doesn't settle which would break first.", "notes_on_the_results": {"warnings": ["The first layer's atoms have moved sideways against one another by 0.6 Å in rms, so that layer has turned or rearranged under the rest of the film, and the results are for that structure. In PET-MAD this placing takes 2.22 J/m² to part, against a median of 2.17 for all 16."]}, "run_times": ["search of a film's placings with PET-MAD (111 atoms): 136 s on 16 vCPUs (AMD EPYC).", "r²SCAN+rVV10 relaxation of a slab, 5 runs (48 to 111 atoms): 25 to 304 s each on 16 vCPUs (AMD EPYC, Intel Xeon)."]}